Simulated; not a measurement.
{"conductor": "Mo (bcc)", "grain_boundary": "asymmetric 40.5° boundary (5 -14 3)/(-5 -13 6) (Σ23)", "guest": "O", "series": ["One O atom in each repeat of the asymmetric 40.5° boundary (5 -14 3)/(-5 -13 6) (Σ23) of Mo (bcc)"], "method_of_the_energies": "Plane-wave PAW DFT in our DFT code, at 0 K, without vibrations or spin–orbit coupling. The periodic cell has 288 atoms, and two boundaries about 15 Å apart, which an inversion makes alike. r²SCAN relaxed its atoms (to 0.015 eV/Å, on a coarser mesh, and without the program's test for saddles) and its third vector. The energies are single points on a mesh of 14 k-points in the whole zone, in a single layer along the normal, with a Gaussian smearing of 0.15 eV extrapolated to none, and with the search for lower electronic states on. Those in PBEsol and RPBE are on r²SCAN's structures, scaled evenly to each method's own bulk volume. The plane waves fade out smoothly around 540 eV in r²SCAN, 510 eV in PBEsol and 510 eV in RPBE. The segregation energy is the cost of moving the guest to the boundary from the perfect crystal, so a negative one favours the boundary. In the perfect crystal the guest has the lowest of 3 forms that r²SCAN relaxed, in holes that a learned potential proposed or in an atom's place. That cell is fixed, and has 144 sites and 64 k-points. Any of the host's atoms that are gained or lost count at the bulk's energy. The clean boundary has the same cutoffs and k-points.", "method_of_the_resistance": "Landauer transmission at zero bias between two semi-infinite perfect crystals, from plane-wave PAW DFT in our DFT code, in r²SCAN, PBEsol and LAK (the meta-GGA of Lebeda, Aschebrock and Kümmel), all on one structure. The junction's potential comes from a slab of 433 atoms, with about 15 Å or more of each crystal, k-points that span 38 Å or more, a Gaussian smearing of 0.1 eV and no search for lower electronic states. Each crystal's potential comes from a bulk run of its own. The plane waves fade out smoothly around 540 eV in r²SCAN, 510 eV in PBEsol and 570 eV in LAK. The conductance per area, G, is averaged over the electrons' energies at 300 K, with the atoms at rest, and is summed over 42 inequivalent k-points in r²SCAN, on a fixed mesh of 10×8. With G₁ and G₂ the perfect crystals' ballistic conductances, the specific resistance is 1/G − (1/G₁ + 1/G₂)/2, a formula that takes the arriving electrons' directions to be randomised. 1 fΩ m² is 10⁻¹⁵ Ω m². The junction is one boundary of the periodic cell, cut midway to the next on each side, and not relaxed again. The program's second, refined self-consistent run was left out.", "structure_found_by": "The clean boundary is the lowest that r²SCAN relaxed after a search on learned potentials. The learned potential PET-MAD relaxed one O atom in each of 262 of the boundary's holes, which gave 86 unlike sites that lie within 4 Å of its plane and beside a disturbed atom. This series takes that potential's three lowest, and others spread evenly over its ranks. This one was number 17 from the lowest, and r²SCAN relaxed it, with no annealing. The guests repeat with the cell.", "tests": "For three lone O and C atoms at such boundaries in Ru and Cu, finer meshes at the boundary changed the segregation energy by at most 0.025 eV (2.5%). A finer sum over k-points, with 15 Å of each crystal in place of 11, changed the added resistance by at most 3% of itself. Thicker grains weren't tested with a guest. Without one, grains about 1.7 times as thick changed the resistance by 7% in MoSi2, by 4% in Cu and by under 2% in seven other conductors. On 15 ordered grain boundaries in 11 conductors, 25 Å of each crystal in the slab changed the resistance by at most 0.5%. As a second code, SIESTA with TBtrans repeated 21 of our smaller general boundaries and faults in PBEsol, on the same structures and by the same formula. Of those, 9 had guests, and all were drawn at random. Our DFT code's whole resistance differed from SIESTA's by a median 0.9%, and by at most 19%.", "lab_check": "We found no usable measurement of what a known amount of an impurity adds to a boundary's resistance. On elemental metals' clean boundaries this method missed its lab check, as in earlier studies, since real polycrystals resisted up to several times as much. These energies haven't been compared with measurements.", "geometry": {"chosen": "At random, from the boundaries with unlike planes on the two sides that fit a small periodic cell, are turned by over 15° and lie over 10° from a symmetric one, leaving out those near Σ3 to Σ11. It stands for a general boundary, but isn't a draw from a real film's.", "lower grain": {"plane": "(5 -14 3)", "along_x": "[-1 -1 -3]"}, "upper grain": {"plane": "(-5 -13 6)", "along_x": "[-1 -1 -3]"}, "disorientation_deg": 40.5, "that_smallest_equivalent_rotation's_axis_from_the_boundary's_normal_deg": 90, "sigma": 23, "largest_strain_of_either_grain_in_the_plane_percent": 0.0, "r²SCAN_lattice_constants_A": [3.151, 3.151, 3.151]}, "guests_per_nm2": 0.66, "segregation_energy_eV": {"r²SCAN": -2.12, "PBEsol": -2.08, "RPBE": -2.0}, "resistance": {"r²SCAN": {"specific_resistance_fOhm_m2": 0.975, "conductance_per_fOhm_m2": 0.5569, "perfect_crystal's_ballistic_conductance_per_fOhm_m2": {"lower grain": 1.23, "upper grain": 1.21}, "percent_of_channels_reflected": {"lower grain": 54.6, "upper grain": 53.9}, "percent_that_must_reflect_for_want_of_a_channel_at_the_same_wavevector_of_this_cell": {"lower grain": 4.0, "upper grain": 3.0}, "change_in_the_resistance_on_every_other_k_point_percent": 1.3}, "PBEsol": {"specific_resistance_fOhm_m2": 0.938, "conductance_per_fOhm_m2": 0.5768, "perfect_crystal's_ballistic_conductance_per_fOhm_m2": {"lower grain": 1.26, "upper grain": 1.25}, "percent_of_channels_reflected": {"lower grain": 54.3, "upper grain": 53.8}, "percent_that_must_reflect_for_want_of_a_channel_at_the_same_wavevector_of_this_cell": {"lower grain": 4.0, "upper grain": 3.0}, "change_in_the_resistance_on_every_other_k_point_percent": 0.6}, "LAK": {"specific_resistance_fOhm_m2": 1.02, "conductance_per_fOhm_m2": 0.533, "perfect_crystal's_ballistic_conductance_per_fOhm_m2": {"lower grain": 1.18, "upper grain": 1.16}, "percent_of_channels_reflected": {"lower grain": 54.9, "upper grain": 54.2}, "percent_that_must_reflect_for_want_of_a_channel_at_the_same_wavevector_of_this_cell": {"lower grain": 4.0, "upper grain": 3.0}, "change_in_the_resistance_on_every_other_k_point_percent": 1.3}}, "its_range_across_methods_as_percent_of_their_mean": 8.8, "resistivity_that_one_such_boundary_across_a_line_every_10_nm_would_add_uOhm_cm": {"r²SCAN": 9.75, "PBEsol": 9.38, "LAK": 10.2}, "the_clean_boundary": {"r²SCAN_energy_J_m2": 2.13, "specific_resistance_fOhm_m2": {"r²SCAN": 0.928, "PBEsol": 0.891, "LAK": 0.975}}, "added_resistance": {"fOhm_m2": {"r²SCAN": 0.047, "PBEsol": 0.046, "LAK": 0.048}, "as_percent_of_the_clean": {"r²SCAN": 5.1, "PBEsol": 5.2, "LAK": 4.9}, "agreement": "Every method has the resistance rise.", "fOhm_m2_on_every_other_k_point": {"r²SCAN": 0.05, "PBEsol": 0.049, "LAK": 0.052}}, "the_boundary": {"about": "In r²SCAN, against the perfect crystal with as many atoms. An atom is disturbed if its dozen or so nearest neighbours lie, as a root mean square, over 0.27 Å from their places on either side. Those counts, the distances and the holes are of the host's atoms alone. A guest's neighbours reach to 1.25 times its shortest bond to another element, allowing for the atoms' sizes.", "guests": [{"height_over_the_boundary's_plane_A": 0.0, "neighbours_A": [["Mo", 2.01], ["Mo", 2.05], ["Mo", 2.07], ["Mo", 2.09], ["Mo", 2.1]], "Voronoi_volume_A3": 10.9, "Bader_charge_e": -1.27}], "the_guest_in_the_bulk": {"sort": "an added atom", "neighbours_A": [["Mo", 1.94], ["Mo", 1.94], ["Mo", 2.12], ["Mo", 2.2], ["Mo", 2.28], ["Mo", 2.42]], "Voronoi_volume_A3": 9.8, "Bader_charge_e": -1.28}, "farthest_that_a_host_atom_moved_A": 0.63, "with_the_guests": {"repeat's_area_A2": 150.6, "excess_volume_A3_per_A2": 0.29, "disturbed_atoms_per_nm2": 34.5, "thickness_of_their_layer_A": 5.9, "change_in_pairs_within_3.8_A_per_nm2": {"Mo–Mo": -10.0}, "shortest_distances_A": {"Mo–Mo": {"here": 2.43, "in_the_bulk": 2.73}}, "roomiest_hole's_distance_to_its_atoms_A": {"here": 2.14, "in_the_bulk": 1.76}}, "clean": {"repeat's_area_A2": 150.6, "excess_volume_A3_per_A2": 0.23, "disturbed_atoms_per_nm2": 34.5, "thickness_of_their_layer_A": 5.6, "change_in_pairs_within_3.8_A_per_nm2": {"Mo–Mo": -10.6}, "shortest_distances_A": {"Mo–Mo": {"here": 2.42, "in_the_bulk": 2.73}}, "roomiest_hole's_distance_to_its_atoms_A": {"here": 2.12, "in_the_bulk": 1.76}}}, "structure": {"repeat_in_the_plane_A": [[10.4499, 0.0, 0.0], [0.95, 14.4074, 0.0]], "lower_crystal": {"fills_the_heights_below_A": 0.0, "vectors_A": [[-5.225, 0.0, 0.0], [-0.95, -14.4074, 0.0], [0.475, -5.1992, 0.2078]], "atoms_A": [["Mo", 10.687, 9.803, -0.104]]}, "atoms_between_A": [["Mo", 0.704, 4.618, 0.059], ["Mo", 5.93, 4.62, 0.063], ["Mo", 2.144, 13.807, 0.33], ["Mo", 7.367, 13.805, 0.334], ["Mo", 7.837, 8.611, 0.538], ["Mo", 2.614, 8.61, 0.542], ["Mo", 3.085, 3.422, 0.691], ["Mo", 8.31, 3.424, 0.695], ["Mo", 4.515, 12.606, 0.959], ["Mo", 9.74, 12.61, 0.967], ["Mo", 10.213, 7.426, 1.156], ["Mo", 4.99, 7.424, 1.162], ["Mo", 0.235, 2.234, 1.312], ["Mo", 5.462, 2.237, 1.315], ["Mo", 1.663, 11.416, 1.603], ["Mo", 6.892, 11.42, 1.605], ["Mo", 7.356, 6.241, 1.755], ["Mo", 2.136, 6.241, 1.756], ["Mo", 2.617, 1.031, 1.938], ["Mo", 7.843, 1.029, 1.958], ["Mo", 4.036, 10.233, 2.227], ["Mo", 9.258, 10.234, 2.231], ["Mo", 9.732, 5.06, 2.367], ["Mo", 4.512, 5.058, 2.379], ["Mo", 5.942, 14.246, 2.578], ["Mo", 11.16, 14.246, 2.581], ["Mo", 6.416, 9.046, 2.865], ["Mo", 1.194, 9.052, 2.868], ["Mo", 1.659, 3.867, 2.942], ["Mo", 6.875, 3.867, 2.956], ["Mo", 3.098, 13.033, 3.252], ["Mo", 8.322, 13.039, 3.271], ["Mo", 8.777, 7.873, 3.444], ["Mo", 3.552, 7.865, 3.452], ["Mo", 4.043, 2.674, 3.578], ["Mo", 9.273, 2.668, 3.581], ["Mo", 5.442, 11.851, 3.881], ["Mo", 10.658, 11.861, 3.885], ["Mo", 0.723, 6.679, 4.052], ["Mo", 5.948, 6.668, 4.067], ["Mo", 1.198, 1.473, 4.182], ["Mo", 6.424, 1.483, 4.205], ["Mo", 2.616, 10.669, 4.529], ["Mo", 7.837, 10.676, 4.534], ["Mo", 8.276, 5.492, 4.639], ["Mo", 3.069, 5.494, 4.661], ["Mo", 3.625, 0.256, 4.791], ["Mo", 8.821, 0.27, 4.871], ["Mo", 4.977, 9.498, 5.142], ["Mo", 10.207, 9.513, 5.147], ["Mo", 10.697, 4.32, 5.224], ["Mo", 5.447, 4.281, 5.286], ["Mo", 1.647, 13.474, 5.432], ["Mo", 6.896, 13.495, 5.455], ["Mo", 2.581, 3.134, 5.755], ["Mo", 7.821, 3.132, 5.757], ["Mo", 7.344, 8.285, 5.815], ["Mo", 2.122, 8.275, 5.831], ["Mo", 9.753, 7.104, 6.218], ["Mo", 4.537, 7.09, 6.232], ["Mo", 3.981, 12.34, 6.355], ["Mo", 9.199, 12.376, 6.405], ["Mo", 10.229, 1.899, 6.442], ["Mo", 4.966, 1.884, 6.49], ["Mo", 6.28, 11.121, 6.76], ["Mo", 1.064, 11.129, 6.764], ["Mo", 2.333, 0.657, 6.951], ["Mo", 1.586, 5.927, 7.094], ["Mo", 7.483, 0.847, 7.122], ["Mo", 6.834, 5.923, 7.13], ["Mo", 8.817, 9.857, 7.401], ["Mo", 3.585, 9.862, 7.409], ["Mo", 9.137, 4.653, 7.46], ["Mo", 3.891, 4.563, 7.572], ["Mo", 11.262, 13.923, 7.798], ["Mo", 6.043, 13.911, 7.809], ["Mo", 6.645, 3.195, 8.038], ["O", 10.254, 3.084, 8.17], ["Mo", 1.843, 2.744, 8.206], ["Mo", 6.024, 9.001, 8.288], ["Mo", 0.8, 9.003, 8.292], ["Mo", 9.49, 6.939, 8.675], ["Mo", 4.219, 6.963, 8.676], ["Mo", 7.507, 11.687, 8.957], ["Mo", 2.298, 11.722, 8.963], ["Mo", 3.542, 14.044, 9.219], ["Mo", 8.796, 13.921, 9.233], ["Mo", 4.121, 1.982, 9.277], ["Mo", 9.154, 1.846, 9.317], ["Mo", 0.341, 4.403, 9.695], ["Mo", 5.454, 4.469, 9.725], ["Mo", 6.878, 6.654, 9.841], ["Mo", 1.648, 6.618, 9.842], ["Mo", 9.901, 11.178, 9.915], ["Mo", 4.65, 11.215, 9.929], ["Mo", 8.364, 8.901, 9.955], ["Mo", 3.141, 8.92, 9.962], ["Mo", 6.0, 13.545, 10.409], ["Mo", 11.228, 13.539, 10.418], ["Mo", 6.42, 1.497, 10.46], ["Mo", 1.233, 1.464, 10.611], ["Mo", 7.877, 3.794, 10.757], ["Mo", 2.676, 3.832, 10.82], ["Mo", 9.278, 6.096, 11.099], ["Mo", 4.045, 6.119, 11.127], ["Mo", 10.726, 8.427, 11.192], ["Mo", 5.502, 8.44, 11.192], ["Mo", 6.959, 10.692, 11.334], ["Mo", 1.739, 10.699, 11.337], ["Mo", 3.172, 13.034, 11.607], ["Mo", 8.379, 13.026, 11.62], ["Mo", 8.822, 0.964, 11.814], ["Mo", 3.619, 0.982, 11.814], ["Mo", 10.248, 3.281, 12.041], ["Mo", 5.037, 3.277, 12.075], ["Mo", 6.462, 5.629, 12.32], ["Mo", 1.236, 5.623, 12.326], ["Mo", 7.889, 7.925, 12.476], ["Mo", 2.656, 7.934, 12.485], ["Mo", 9.332, 10.236, 12.598], ["Mo", 4.107, 10.242, 12.61], ["Mo", 5.517, 12.533, 12.802], ["Mo", 10.75, 12.525, 12.807], ["Mo", 5.997, 0.467, 13.04], ["Mo", 0.774, 0.47, 13.055], ["Mo", 7.404, 2.783, 13.244], ["Mo", 2.185, 2.788, 13.285], ["Mo", 8.835, 5.095, 13.522], ["Mo", 3.614, 5.105, 13.545], ["Mo", 10.253, 7.428, 13.72], ["Mo", 5.035, 7.432, 13.728], ["Mo", 6.466, 9.73, 13.882], ["Mo", 1.242, 9.727, 13.883], ["Mo", 7.896, 12.036, 14.054], ["Mo", 2.671, 12.04, 14.061], ["Mo", 9.321, 14.375, 14.288], ["Mo", 4.102, 14.377, 14.299], ["Mo", 9.788, 2.278, 14.524], ["Mo", 4.566, 2.281, 14.53], ["Mo", 0.764, 4.603, 14.765], ["Mo", 5.992, 4.602, 14.776], ["Mo", 7.412, 6.923, 14.982], ["Mo", 2.19, 6.925, 14.985], ["Mo", 8.838, 9.226, 15.143], ["Mo", 3.614, 9.232, 15.151]], "upper_crystal": {"fills_the_heights_above_A": 15.251, "vectors_A": [[-5.225, 0.0, 0.0], [-0.95, -14.4074, 0.0], [1.425, 2.3177, 0.2078]], "atoms_A": [["Mo", 8.839, 9.229, 15.147]]}}, "run_times": ["relaxations of the guest in the boundary's holes, on the learned potential PET-MAD (288 atoms): 1,508 s on 32 vCPUs (AMD EPYC).", "r²SCAN relaxation of the boundary with its guest, in our DFT code (288 atoms): 20 s on one H200.", "r²SCAN single points of the grains' perfect crystals, in our DFT code, 2 runs (1 atoms): 8 to 12 s each on one H200.", "r²SCAN relaxation of the clean boundary, in our DFT code (286 atoms): 16 s on one H200.", "relaxations of the guest in the perfect crystal's holes, on the learned potential PET-MAD (145 atoms): 72 s on 32 vCPUs (AMD EPYC).", "r²SCAN relaxation of the guest in the perfect crystal, in our DFT code, 3 runs (144 to 145 atoms): 22 to 33 s each on one H200.", "r²SCAN single point of the perfect supercell, in our DFT code, 2 runs (144 atoms): 8 to 79 s each on one H200.", "r²SCAN single point of the guest in the perfect crystal, in our DFT code (145 atoms): 90 s on one H200.", "PBEsol relaxation of the bulk, in our DFT code (1 atoms): 7 s on 16 vCPUs (AMD EPYC).", "PBEsol single point of the guest in the perfect crystal, in our DFT code (145 atoms): 57 s on one H200.", "PBEsol single point of the perfect supercell, in our DFT code (144 atoms): 38 s on one H200.", "RPBE relaxation of the bulk, in our DFT code (1 atoms): 9 s on 16 vCPUs (AMD EPYC).", "RPBE single point of the guest in the perfect crystal, in our DFT code (145 atoms): 58 s on one H200.", "RPBE single point of the perfect supercell, in our DFT code (144 atoms): 38 s on one H200.", "r²SCAN single point of the bicrystal with its guests, in our DFT code (288 atoms): 181 s on one H200.", "PBEsol single point of the bicrystal with its guests, in our DFT code (288 atoms): 90 s on one H200.", "PBEsol single points of the grains' perfect crystals, in our DFT code (1 atoms): 18 s on one H200.", "RPBE single point of the bicrystal with its guests, in our DFT code (288 atoms): 86 s on one H200.", "RPBE single points of the grains' perfect crystals, in our DFT code (1 atoms): 10 s on one H200.", "r²SCAN single point of the bicrystal, in our DFT code (286 atoms): 163 s on one H200.", "PBEsol single point of the bicrystal, in our DFT code (286 atoms): 86 s on one H200.", "RPBE single point of the bicrystal, in our DFT code (286 atoms): 91 s on one H200.", "r²SCAN transmission in our DFT code, 2 runs (432 to 433 atoms): 525 to 554 s each on one H200.", "PBEsol transmission in our DFT code, 2 runs (432 to 433 atoms): 489 to 567 s each on one H200.", "LAK transmission in our DFT code, 2 runs (432 to 433 atoms): 602 to 610 s each on one H200.", "r²SCAN relaxation of the boundary with its guests taken out again, in our DFT code (286 atoms): 26 s on one H200."]}